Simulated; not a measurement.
{"formula": "LaYAg3", "space_group": "Cmcm", "property": "plasma frequency and Fermi velocity", "method": {"name": "r²SCAN", "program": "The DFT code and BoltzTraP2 26.3.1", "known_error": "In our tests on 28 metals, its plasma frequencies missed the measured ones by 13% in the median and were mostly too high, most of all in the magnets Fe and FeSn, at 1.7 and 2.6 times the measured."}, "notes": ["BoltzTraP2 interpolated the bands from 1080 irreducible k-points. The sums over the Fermi surface are at 300 K, without spin–orbit coupling. The plasma frequency is Drude's, unscreened. All electrons are taken to have one mean free path λ, which isn't calculated. Correlations that make electrons heavier are left out."], "structure": {"cell": {"a": 3.743, "b": 28.088, "c": 4.715}, "sites": [["La", "4c", 0, 0.0758, 0.25], ["Y", "4c", 0, 0.7915, 0.25], ["Ag", "4c", 0, 0.377, 0.25], ["Ag", "4c", 0, 0.4751, 0.25], ["Ag", "4c", 0, 0.6802, 0.25]], "relaxed_in": "r²SCAN", "starting_structure": "a calculated one from the Alexandria database"}, "values": {"plasma_frequency_eV": 3.51, "rms_fermi_velocity_1e5_m_per_s": 3.68, "resistivity_times_mean_free_path_1e-16_ohm_m2": 15.7, "lowest_plasma_frequency_eV": 3.01, "highest_plasma_frequency_eV": 4.12, "resistivity_times_mean_free_path_along_best_axis_1e-16_ohm_m2": 11.7, "resistivity_times_mean_free_path_along_worst_axis_1e-16_ohm_m2": 21.2}, "ground_state": {"method": "r²SCAN", "program": "dft", "energy_above_hull_meV_per_atom": 27, "magnetic_order": "none"}, "notes_on_the_results": {"notes": ["The plasma frequency is 4.12 eV along c, 3.31 along a and 3.01 along b, with a root mean square of 3.51. On their own k-mesh, these sums have 0.86 states per eV and atom at the Fermi level.", "The resistivity times λ is 11.7 × 10⁻¹⁶ Ω m² along c, 17.0 along a and 21.2 along b, with a harmonic mean of 15.7."]}, "run_times": {"this_property": ["r²SCAN single point with band energies, 8 runs (10 atoms, 336 k-points): from 16 s (bands at 179 k-points) to 30 s (bands at 320 k-points) on 16 vCPUs (AMD EPYC), summing to 3.3 min.", "BoltzTraP2, band interpolation and Boltzmann transport, 4 runs (10 atoms, 9 bands): from 3 s (96 irreducible k-points) to 8 s (1,080 irreducible k-points) on 4 vCPUs (AMD EPYC), summing to 18 s.", "Together these used 53 vCPU-minutes."]}}